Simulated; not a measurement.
{"formula": "NiS2", "space_group": "Pa-3", "property": "the elastic constants, and the bulk, shear and Young's moduli, in a hybrid", "method": {"name": "small strains in a hybrid, starting from the crystal as relaxed in r²SCAN0", "program": "dft", "run_in": "r²SCAN0", "as_run": ["The DFT code strained the relaxed crystal in r²SCAN0. Its stresses aren't corrected for its coarse k-mesh, since r²SCAN may not hold this insulator's state."], "in_general": "The crystal is strained slightly along each independent direction, in the hybrid that relaxed it and its own magnetic order. Each cell's atoms are relaxed on a coarse k-mesh, and r²SCAN's change of stress on a fine one corrects for that, except in a magnetic or correlated insulator, or where a strain nearly closes r²SCAN's gap. The moduli are Hill's means at 0 K. The DFT code relaxes the crystal and each strained cell's atoms, and gives the stresses. Our own scripts combine them and fit the constants."}, "caution": "Some of these results are doubtful; see the notes after them.", "structure": {"cell": {"a": 5.765}, "sites": [["Ni", "4a", 0, 0, 0], ["S", "8c", 0.3971, 0.3971, 0.3971]], "relaxed_in": "r²SCAN0", "starting_structure": "a measured one from the Crystallography Open Database"}, "values": {"bulk_modulus_in_GPa": 91, "shear_modulus_in_GPa": 69, "Young's_modulus_in_GPa": 166}, "notes_on_the_results": {"notes": ["The DFT code strained the relaxed crystal in r²SCAN0. Its stresses aren't corrected for its coarse k-mesh, since r²SCAN may not hold this insulator's state.", "Elastic constants in GPa (atoms relaxed under strains of about 1%, averaged over magnetic domains): C₁₁ = 182, C₁₂ = 46.4, C₄₄ = 70.3.", "A polycrystal, by Hill's mean: bulk modulus 91.5 GPa, shear modulus 69.2 GPa, Young's modulus 166 GPa, Poisson's ratio 0.20."]}, "run_times": {"this_calculation": ["r²SCAN0 relaxation in a fixed cell for the elastic constants, 5 runs (24 atoms, 3×3×3 k-mesh, spin-polarised): from 8.2 min (2 steps) to 50 min (6 steps) on 16 vCPUs, summing to 2.6 h."]}}